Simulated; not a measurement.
{"formula": "La5Si2Bi2", "space_group": "Cmce", "property": "surface energy and work function", "of": {"face": "(1 0 0)", "termination": "Bi, with 2 La at 1.31 Å beneath it as cut"}, "method": {"name": "r²SCAN+rVV10 on a slab", "program": "dft", "known_error": "In our r²SCAN tests, work functions were 0.2 eV too low on average and up to 0.7 (37 faces of 16 crystals), and five elements' mean surface energies within 21% of measurement; compounds' are untested."}, "notes": ["The surface stress is rough: in our test on one face of a metal, it went from 0.8 to 1.9 N/m with the mesh and the thickness.", "The moments are sizes, for each element's outermost atoms, however deep those lie. Each is within a sphere whose radius is about 0.4 of its atom's shortest bond, so a change in that bond at the face changes the value by that alone.", "The cut breaks 11.6 La–Bi (3.34 Å) and 5.8 La–La (4.11 Å) bonds per nm², for the two new faces together.", "The slab is bare and stoichiometric. A learned potential (PET-OMat) chose its cut and starting positions, from which r²SCAN+rVV10 relaxed it. A reconstruction may have been missed, and no other thickness was tried.", "The values leave out spin–orbit coupling.", "The remaining notes are on the crystal's structure and ground state.", "r²SCAN+rVV10 can give a metal moments that are too large, or that the real one lacks, and can choose the wrong order."], "caution": "Some of these results are doubtful; see the notes after them.", "values": {"surface_energy_J_per_m2": 0.73, "work_function_eV": 4.09, "tensile_surface_stress_averaged_over_directions_N_per_m": 0.4, "outer_atoms_move_out_from_slab_middle_A": {"Bi": -0.05}, "moment_within_spheres_of_topmost_atoms_μB": {"La": 0.0}, "their_moment_within_spheres_in_the_crystal_μB": {"La": 0.15}}, "structure": {"cell": {"a": 16.149, "b": 8.296, "c": 8.312}, "sites": [["La", "4a", 0, 0, 0], ["La", "16g", 0.1284, 0.177, 0.3236], ["Si", "8f", 0, 0.1084, 0.608], ["Bi", "8d", 0.2098, 0, 0]], "relaxed_in": "r²SCAN+rVV10", "starting_structure": "a calculated one from the Alexandria database", "slab": {"atoms": 36, "thickness_A": 16.1, "surface_cell": {"a": 8.3, "b": 8.31, "gamma": 90.0}}}, "ground_state": {"method": "r²SCAN+rVV10", "program": "dft", "energy_above_hull_meV_per_atom": 16, "magnetic_order": "ferromagnetic"}, "notes_on_the_results": {"notes": ["The slab loses the crystal's weak moments, of up to 0.46 μB, so its energy is counted from the crystal without them. A run can lose moments even where they would lower its energy, so a slab with moments may be lower.", "The crystal itself has a stress across the face that comes to 0.5 N/m, so the surface stress may be off by about as much."]}, "run_times": {"this_property": ["The learned potential PET-OMat, first guess at the structure, which DFT may not use (18 atoms): 11 s on 4 vCPUs (AMD EPYC).", "The learned potential PET-OMat, screening and relaxations of candidate slabs, 3 runs (at most 96 atoms): from 75 s (1 face) to 3.6 min (13 faces) on 16 vCPUs (AMD EPYC), summing to 6.2 min.", "r²SCAN+rVV10 relaxation in a fixed cell, 5 runs (36 atoms, spin-polarised, cell with vacuum, 6 steps): from 2.2 min (25 k-points) to 6.0 min (20 k-points) on 16 vCPUs, summing to 16 min.", "r²SCAN+rVV10 relaxation in a fixed cell (72 atoms, 12 k-points, spin-polarised, cell with vacuum, 8 steps): 17 min on 32 vCPUs (Intel Xeon).", "r²SCAN+rVV10 single point, 7 runs: from 37 s (36 atoms, 49 k-points, cell with vacuum) to 12 min (36 atoms, 42 k-points, spin-polarised, cell with vacuum) on 16 vCPUs (AMD EPYC), summing to 30 min.", "r²SCAN+rVV10 single point (18 atoms, 441 k-points, spin-polarised): 8 s on one H100 GPU.", "r²SCAN+rVV10 single point (18 atoms, 441 k-points): 4.4 min on 4 vCPUs (Intel Xeon 6975P-C).", "Together these used 23 vCPU-hours and 8 s of an H100.", "These runs were for 4 cuts of its faces together."]}}